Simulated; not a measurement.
{"formula": "Zn8TeSe7", "space_group": "F-43m", "property": "Seebeck coefficient against doping and temperature", "of": {"carriers": "electrons"}, "method": {"name": "Boltzmann equation at a constant relaxation time, on r²SCAN's bands with spin–orbit coupling", "program": "The DFT code and BoltzTraP2 26.3.1"}, "notes": ["BoltzTraP2 interpolated the bands from 47 k-points that symmetry leaves distinct, and misses further points near the edges by about 1 meV.", "Each mass is that of one parabolic band with as many electrons and the same conductivity or Seebeck coefficient.", "While one sign of carrier conducts, the coefficient depends on how the relaxation time changes with energy, and not on its length. The second set of values has scattering in proportion to the density of states, which in doped crystals missed measurements by more, nearly always falling short, and sometimes had the wrong sign.", "The highest power factor is sought among the dopings of 10¹⁷ to 10²¹ per cm³ that give the coefficient the carriers' own sign, and leave the Fermi level within 0.5 eV of the gap.", "Doping only moves the Fermi level in the static crystal's bands, which is crude at 10²¹ per cm³. Phonon drag and polarons are left out, and whether the crystal can be so doped or so heated isn't calculated.", "The remaining notes are on the crystal's structure and ground state.", "The gap in r²SCAN is typically 20 to 30% too narrow, by our tests.", "With spin–orbit coupling a gap in r²SCAN is usually too narrow, so it needn't be nearer the real one than the gap without."], "caution": "Some of these results are doubtful; see the notes after them.", "structure": {"cell": {"a": 11.449}, "sites": [["Zn", "16e", 0.1299, 0.1299, 0.1299], ["Zn", "16e", 0.6247, 0.6247, 0.6247], ["Te", "4a", 0, 0, 0], ["Se", "4b", 0.5, 0.5, 0.5], ["Se", "24g", 0.5005, 0.25, 0.25]], "relaxed_in": "r²SCAN", "starting_structure": "an ordered model of a disordered alloy, made by putting other elements into a structure from the Materials Project or the Crystallography Open Database and relaxing it with the learned potential PET-OMat"}, "values": {"net_doping_per_cm3": [1e+18, 1e+19, 1e+20, 1e+21], "seebeck_coefficient_microvolt_per_K": {"300 K": [-233, -82, -23, null], "600 K": [-323, -146, -45, null], "900 K": [-379, -194, -67, null]}, "seebeck_coefficient_with_scattering_by_density_of_states_microvolt_per_K": {"300 K": [-183, -48, -5, null], "600 K": [-266, -96, -11, null], "900 K": [-318, -135, -20, null]}, "conductivity_over_relaxation_time_1e18_per_ohm_m_s": {"300 K": [0.21, 1.9, 13, null], "600 K": [0.19, 1.8, 13, null], "900 K": [0.18, 1.7, 13, null]}, "undoped_seebeck_coefficient_microvolt_per_K": {"900 K": -543}, "undoped_seebeck_coefficient_with_scattering_by_density_of_states_microvolt_per_K": {"900 K": -801}, "undoped_conductivity_over_relaxation_time_1e18_per_ohm_m_s": {"900 K": 0.00063}, "undoped_carriers_of_each_sign_per_cm3": {"900 K": 3000000000000000.0}, "fermi_level_above_the_conduction_band_bottom_eV": {"300 K": [0.0, 0.12, 0.47, null], "600 K": [-0.06, 0.1, 0.46, null], "900 K": [-0.15, 0.06, 0.45, null]}, "conductivity_mass_in_electron_masses": {"300 K": [0.14, 0.15, 0.22, null], "600 K": [0.15, 0.16, 0.22, null], "900 K": [0.16, 0.17, 0.22, null]}, "seebeck_mass_in_electron_masses": {"300 K": [0.13, 0.13, 0.16, null], "600 K": [0.13, 0.14, 0.16, null], "900 K": [0.14, 0.14, 0.17, null]}, "highest_power_factor_over_relaxation_time_1e10_W_per_m_K2_s": {"300 K": 1.4, "600 K": 3.8, "900 K": 6.9}, "doping_at_that_power_factor_per_cm3": {"300 K": 4e+18, "600 K": 1e+19, "900 K": 2e+19}, "seebeck_coefficient_at_that_power_factor_microvolt_per_K": {"300 K": -132, "600 K": -136, "900 K": -134}, "gap_of_these_bands_eV": 1.44}, "ground_state": {"method": "r²SCAN", "program": "dft", "energy_above_hull_meV_per_atom": 13, "magnetic_order": "none"}, "notes_on_the_results": {"notes": ["The bands have a gap of 1.44 eV, against a gap of 1.60 eV without spin–orbit coupling.", "Within 0.3 eV of their bottom, the conduction bands have minima at Γ (one valley).", "The undoped values hang on the gap, and the coefficient above all on the assumption that electrons and holes have the same relaxation time. At 900 K they hold only for a perfect crystal, since a real one's defects can outnumber so few carriers. At 900 K the coefficient can be tens of μV/K off, since the sums count no state over 18 kT from the Fermi level. At 300 and 600 K the gap is too wide for the sums to give them.", "A null Seebeck coefficient at one doping is where the Fermi level would lie over 0.5 eV beyond the gap, which wasn't calculated."], "on_the_method": {"known_error": "In our only tests with gaps over 1 eV in r²SCAN, on three oxides and TiCoSb, whose gaps reach 2.2 eV, it fell short of all 14 measured coefficients, typically by a third."}}, "run_times": {"this_property": ["r²SCAN+SOC single point with band energies, 4 runs (16 atoms, 3×3×3 k-mesh): from 15 s (bands at 7 k-points) to 35 s (bands at 36 k-points) on 16 vCPUs (AMD EPYC), summing to 89 s.", "BoltzTraP2, band interpolation and Boltzmann transport (16 atoms, 24 bands, 47 irreducible k-points): 8 s on 4 vCPUs (AMD EPYC).", "BoltzTraP2, band interpolation and search for valleys (16 atoms, 24 bands, 47 irreducible k-points): 7 s on 4 vCPUs (AMD EPYC).", "Together these used 25 vCPU-minutes."]}}